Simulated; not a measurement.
{"formula": "BaCaMgAsP", "space_group": "Cmc2_1", "property": "point defect", "of": {"defect": "Li on Ca's site"}, "method": {"name": "r²SCAN+rVV10 supercell at one k-point, searched from several starting structures in PBEsol, corrected for its size, and set against HSE06's band edges", "program": "VASP 6.6.1, with our DFT code for the band edges and the permittivity, and pydefect 0.10.1 for the correction", "known_error": "Twenty-four acceptors' levels were 0.26 eV from measured ones on average, and mostly too deep; formation energies were 0.5 eV off for Schottky and Frenkel pairs, nearly all in halides, and a like calculation of neutral oxygen vacancies was 0.8 eV off."}, "notes": ["Charges from +1 to −1 were calculated, in a supercell of 50 atoms whose images lie 11.3 Å apart. There, at one mean-value k-point, away from Γ, VASP relaxed ten defect structures with PBEsol, and then, with r²SCAN+rVV10, the best at each charge that the defect held. A relaxation stops, often at its first step in the second functional, once it is predicted to gain under 4 meV more in the first or 8 meV in the second, and that gain is counted. One that runs out of steps may have up to 50 meV left. The size correction (after Kumagai and Oba) uses a static permittivity of 14.7 to 17.4 by axis.", "Only the nearest neighbours are listed, so longer bonds may be left out."], "caution": "Some of these results are doubtful; see the notes after them.", "structure": {"cell": {"a": 4.394, "b": 17.381, "c": 7.118}, "sites": [["Ba", "4a", 0, 0.2018, 0], ["Ca", "4a", 0, 0.0287, 0.309], ["Mg", "4a", 0, 0.4066, 0.1412], ["As", "4a", 0, 0.4443, 0.5171], ["P", "4a", 0, 0.1613, 0.5511]], "relaxed_in": "r²SCAN+rVV10", "starting_structure": "a calculated one from the Open Quantum Materials Database"}, "values": {"host_band_gap_eV": 1.31, "stable_charges": [0, -1], "transition_levels": [{"charges": "0/-1", "above_valence_band_eV": 0.02, "below_conduction_band_eV": 1.29, "kind": "shallow acceptor"}], "formation_energy_with_fermi_level_at_valence_band_top_eV": {"0": 1.3, "-1": 1.33}, "formation_energy_with_fermi_level_in_mid_gap_eV": 0.67, "growth_for_these_energies": {"favours_the_defect": "most", "chemical_potentials_from_elements_at_0_K_eV": {"Li": -0.98, "Ca": -1.94}, "in_equilibrium_with": ["solid BaCaMgAs₂ from OQMD", "solid BaCaMgP₂ from OQMD", "solid Ba₅As₄ (structure by analogy)", "solid Ba₃P₄ from the Materials Project", "solid BaMg₂P₂ from the Materials Project", "solid LiCaP from the Materials Project"]}}, "ground_state": {"method": "r²SCAN+rVV10", "program": "our DFT code", "energy_above_hull_meV_per_atom": 4, "magnetic_order": "none"}, "notes_on_the_results": {"notes": ["Aligned by the mean electrostatic potential, HSE06's valence-band top lies 0.21 eV below r²SCAN+rVV10's, and its conduction-band bottom 0.11 eV above r²SCAN+rVV10's, whose gap is 1.00 eV with the supercell's settings. Unless it is said below, a deep level stays put while those edges move, so its depth changes by that edge's shift.", "The level (0/−1) is shallow: no deeper state of its hole was found by a search that began in PBEsol, and a hydrogen-like model with a calculated band mass of 0.44 free-electron masses binds it by roughly 0.023 eV.", "At a charge of −1, it has 1 P at 2.75 Å, 4 As at 2.95 to 3.20 Å and 4 Mg at 3.19 to 3.29 Å, where Ca had 1 P at 2.88 Å, 4 As at 3.03 to 3.06 Å and 4 Mg at 3.28 to 3.42 Å.", "These energies put the crystal 4 meV per atom above its competing phases of other formulas, which is within the functional's error, so it is taken as level with them, which narrows the chemical potentials' range or fixes them.", "With the Fermi level at the valence-band top, the formation energy is 3.76 eV at a charge of +1. By these runs that charge is never stable, and in a larger cell the defect may not keep it.", "The remaining notes are on the crystal's structure and ground state.", "At its size, the gap in r²SCAN+rVV10 is typically 20 to 40% too narrow, by our tests, and can be under half the real one."]}, "run_times": {"this_property": ["Our DFT code, r²SCAN single point, 2 runs (10 atoms): 15 s (40 k-points) and 27 s (162 k-points) on 4 vCPUs (AMD EPYC).", "Our DFT code, r²SCAN single point with band energies, 2 runs (10 atoms, 40 k-points): 12 s (bands at 8 k-points) and 29 s (bands at 63 k-points) on 4 vCPUs (AMD EPYC).", "Our DFT code, HSE06 single point with band energies (10 atoms, 48 k-points, bands at 2 k-points): 2.2 min on 16 vCPUs (Intel Xeon).", "Our DFT code, r²SCAN single point with band energies (10 atoms, 80 k-points, bands at 4 k-points): 15 s on 4 vCPUs (Intel Xeon).", "Our DFT code, r²SCAN DFPT Γ-point phonons, permittivity and Born charges with their ground state (10 atoms, 120 k-points, further k-points of its own for the field's response): 2.9 min on 16 vCPUs (Intel Xeon).", "pydefect, finite-size charge corrections, 9 runs: 2 s each on 4 vCPUs, summing to 18 s.", "Its runs, timed or not, include those on the perfect crystal, and any on an element, but not those behind its hull of competing phases."]}}